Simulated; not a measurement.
{"formula": "Ag2Au3Sn2", "space_group": "P-1", "property": "optical response and colour of a metal", "method": {"name": "r²SCAN", "program": "dft", "known_error": "In our tests on 21 metals, its reflectance near 633 nm missed the measured one by 4 percentage points in the median, but by 19 to 28 in copper, TiN and AuAl₂, and in an earlier test by 38 in VN."}, "notes": ["The spectrum is that of independent particles, without local fields or spin–orbit coupling. The free electrons' damping isn't calculated, but taken as 0.1 eV. The transitions between bands are smeared by 0.1 eV, and their lifetimes, which would smooth peaks and dips, are left out.", "A reflectance is a flat surface's at normal incidence, and the colour is that of its mirror reflection in daylight. They and ε are means over polarisations. The film is free-standing and has that mean ε, and the sunlight is AM1.5G. The sphere is far smaller than the wavelength, and a value for a range is a mean over photon energy.", "r²SCAN puts the filled d bands of Ag and Au too high, so any transitions from them begin too low, in a true metal by some tenths of an eV.", "The lowest plasmon is taken as the first energy at which ε₁ rises through zero with an ε₂ under 2, or under 5 if that zero is sharp. The strongest peak of energy loss can lie far higher. Over 8 eV ε₁ often grazes zero, so the plasmon can be many eV wide, and another zero could have counted. Its energy hasn't been tested against measurement."], "structure": {"cell": {"a": 4.371, "b": 4.907, "c": 7.139, "alpha": 82.78, "beta": 80.75, "gamma": 68.81}, "sites": [["Ag", "2i", 0.164, 0.7062, 0.4422], ["Au", "1a", 0, 0, 0], ["Au", "2i", 0.26, 0.4388, 0.833], ["Sn", "2i", 0.3923, 0.1595, 0.2474]], "relaxed_in": "r²SCAN", "starting_structure": "a calculated one from the Alexandria database"}, "values": {"unscreened_plasma_energy_of_free_electrons_eV": 5.99, "least_unscreened_plasma_energy_over_polarisations_eV": 5.48, "polarisation_of_plasmon_and_onset": "in the direction in which the crystal conducts best", "lowest_plasmon_eV": 10.76, "interband_onset_eV": null, "reflectance_percent": {"450 nm": 65, "550 nm": 66, "633 nm": 66, "650 nm": 66}, "permittivity_at_633_nm": {"ε1": -11, "ε2": 23}, "interband_ε2": {"0.5 eV": 53, "0.75 eV": 53, "1 eV": 43, "1.25 eV": 33, "1.5 eV": 29, "2 eV": 22, "3 eV": 11, "5 eV": 4.7}, "plasmonic_quality_−ε1/ε2_at_633_nm": 0.47, "colour_CIELAB": {"L*": 85, "a*": 0, "b*": 1, "C*": 1}, "sunlight_absorbed_by_an_opaque_piece_percent": 30, "daylight_through_a_10_nm_film_percent": 20, "width_of_hyperbolic_range_eV": 0.0, "absorption_of_a_small_sphere_in_water_um2_per_um3": {"400 to 700 nm": 15, "700 to 1350 nm": 4.0}, "mean_interband_ε2_from_800_to_2500_nm": 42}, "ground_state": {"method": "r²SCAN", "program": "dft", "energy_above_hull_meV_per_atom": 104, "magnetic_order": "none"}, "notes_on_the_results": {"notes": ["The free electrons' plasma energy is 5.99 eV (6.5 at 32° from a, 5.9 at 53° from b and 5.5 at 18° from c). The plasmon is given for light polarised in the direction in which the crystal conducts best. With the transitions between bands, the lowest plasmon lies at 10.76 eV, where that polarisation's ε₁ rises through zero and ε₂, with the free electrons' part, is 1.7.", "For light polarised in the direction in which the crystal conducts best, the ε₂ of the transitions between bands is already over 1 at 0.3 eV, the lowest energy that is looked at, so no onset is given. A clear window, in which it stays under 1 just above the plasmon, is looked for only where the plasmon lies under 5 eV.", "At 633 nm, by axis, ε is −17 + 22i at 50° from b, −11 + 22i at 39° from a and −4.2 + 24i at 18° from c. Depending on the polarisation, the reflectance runs from 60 to 71%, a contrast of 11 points.", "The absorption of a small sphere of it in water has no strong, clear peak between 0.5 and 5 eV, but rises to 105 μm² per μm³ by 5 eV. The sphere's plasmon needs ε₁ near −3.5 and a small ε₂."]}, "run_times": {"this_property": ["r²SCAN single point with independent-particle optics (7 atoms, 420 k-points, 210-point k-mesh for the optics, 104 bands, k·p interpolation between the k-points): 43 s on 16 vCPUs (AMD EPYC)."]}}